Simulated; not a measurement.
{"formula": "Ba2Ti4O9F2", "space_group": "C2/m", "property": "point defect", "of": {"defect": "F vacancy"}, "method": {"name": "r²SCAN supercell at one k-point, searched from several starting structures in PBEsol, corrected for its size, and set against HSE06's band edges", "program": "VASP 6.6.1, with our DFT code for the band edges and the permittivity, and pydefect 0.10.1 for the correction", "known_error": "Seven anion vacancies' levels were 0.6 eV from measured ones on average; formation energies were 0.5 eV off for Schottky and Frenkel pairs, nearly all in halides, and a like calculation of neutral oxygen vacancies was 0.8 eV off."}, "notes": ["Charges from +1 to −1 were calculated, in a supercell of 85 atoms whose images lie 10.4 Å apart. There, at one mean-value k-point, away from Γ, VASP relaxed five defect structures with PBEsol, and then, with r²SCAN, the best at each charge that the defect held. A relaxation stops, often at its first step in the second functional, once it is predicted to gain under 4 meV more in the first or 8 meV in the second, and that gain is counted. One that runs out of steps may have up to 50 meV left. The size correction (after Kumagai and Oba) uses a static permittivity of 23 to 61 by axis.", "In such a compound of Ti, HSE06's gap may be too wide as well as too narrow, and the levels' depths err with it. The edges' error also passes into the formation energies of charged states, and of those with a shallow or localised carrier.", "The remaining notes are on the crystal's structure and ground state.", "The gap in r²SCAN is typically 20 to 30% too narrow, by our tests."], "caution": "Some of these results are doubtful; see the notes after them.", "values": {"host_band_gap_eV": 4.11, "stable_charges": [1, 0], "further_charges_may_be_stable": true, "transition_levels": [{"charges": "+1/0", "above_valence_band_eV": null, "below_conduction_band_eV": null}], "formation_energy_with_fermi_level_at_valence_band_top_eV": {"+1": -2.87, "0": null}, "formation_energy_with_fermi_level_in_mid_gap_eV": -0.81, "growth_for_these_energies": {"favours_the_defect": "most", "chemical_potentials_from_elements_at_0_K_eV": {"F": -4.5}, "in_equilibrium_with": ["solid BaF₂ from the Materials Project", "solid Ba₂Ti₉O₂₀ from the Materials Project", "solid Ba₄Ti₁₃O₃₀ from the Materials Project", "solid Ba₃Ti₂₀O₄₀ from the Materials Project"]}, "opposite_growth": {"chemical_potentials_from_elements_at_0_K_eV": {"F": -3.15}, "in_equilibrium_with": ["O₂ gas at 1000 K and 1 bar", "solid BaF₂ from the Materials Project", "solid Ba₂Ti₉O₂₀ from the Materials Project", "solid Ba₄Ti₁₃O₃₀ from the Materials Project"], "adds_to_formation_energy_eV": 1.35}, "unpaired_electrons": {"+1": 0, "0": 1}}, "structure": {"cell": {"a": 14.779, "b": 3.906, "c": 10.372, "beta": 133.64}, "sites": [["Ba", "4i", 0.4267, 0, 0.1461], ["Ti", "4i", 0.1182, 0, 0.5467], ["Ti", "4i", 0.1665, 0, 0.2333], ["O", "2a", 0, 0, 0], ["O", "4i", 0.0618, 0, 0.6602], ["O", "4i", 0.1194, 0, 0.35], ["O", "4i", 0.3045, 0, 0.7565], ["O", "4i", 0.3536, 0, 0.4359], ["F", "4i", 0.2154, 0, 0.0759]], "relaxed_in": "r²SCAN", "starting_structure": "a guess, made by putting other elements into another crystal's structure, and relaxing or resizing it with learned potentials"}, "ground_state": {"method": "r²SCAN", "program": "our DFT code", "energy_above_hull_meV_per_atom": 2, "magnetic_order": "none"}, "notes_on_the_results": {"notes": ["Aligned by the mean electrostatic potential, HSE06's valence-band top lies 0.70 eV below r²SCAN's, and its conduction-band bottom 0.52 eV above r²SCAN's, whose gap is 2.90 eV with the supercell's settings. Unless it is said below, a deep level stays put while those edges move, so its depth changes by that edge's shift.", "It isn't known whether the defect can turn negative.", "At a charge of +1, its nearest Ti (at first 2.19 Å away) moves about 0.15 Å outwards, and its 3 nearest Ba (at first 2.62 to 2.67 Å away) move about 0.1 Å outwards. At a charge of 0 the defect has the localised electron. 38% of its orbital is on one Ti, with 30% in all on two more Ti nearby. The first Ti's 5 bonds to O, of 1.73 to 1.98 Å, change by between −0.01 and +0.10 Å.", "These energies put the crystal 2 meV per atom above its competing phases of other formulas, which is within the functional's error, so it is taken as level with them, which narrows the chemical potentials' range or fixes them.", "The following capture's numbers are only for information, and aren't settled, since the energy of one of its two charges isn't. At a charge of 0 the defect can capture a hole from the valence-band top, which frees 3.96 eV. The atoms then move, by 1.6 amu^½ Å in mass-weighted distance, and give 0.85 eV to phonons, so the emission peaks at 3.10 eV. Of that relaxation, 0.33 eV is the correction for the cell's size, mostly for the ions' polarisation beyond it. The motion and its forces are only those within the cell. By the forces that set off that motion, the phonons' mean energy is 71 meV, and so the Huang–Rhys factor is 12. That makes the band 0.58 eV wide at half its height in the cold, and 0.62 eV at 300 K. The two states' parabolas cross 2.8 eV up, which is the classical barrier to capture without light. Any error in HSE06's gap passes into these energies.", "At a charge of 0 the electron is loosely trapped. In our tests such ones came out up to 1.1 eV deeper than in HSE06, so that charge's energy and levels aren't settled.", "These numbers aren't settled, and are only for information. With the Fermi level at the valence-band top, the formation energy came out at 1.09 eV at a charge of 0. A localised carrier's energy is from an orbital of the distorted cell without it, and moves with its band edge from r²SCAN to HSE06. Counted from the valence-band top, the runs put the level (+1/0) at 3.96 eV.", "F₂ and O₂ are taken as no richer than at 1000 K and 1 bar, and all else is at 0 K. With the Fermi level less than 2.87 eV above the valence-band top its energy is below zero, so it would form until it had pushed the Fermi level back."]}, "run_times": {"this_property": ["Our DFT code, r²SCAN single point (17 atoms, 48 k-points): 12 s on 4 vCPUs (Intel Xeon).", "Our DFT code, HSE06 single point with band energies (17 atoms, 60 k-points, bands at 6 k-points): 3.1 min on 16 vCPUs (Intel Xeon).", "Our DFT code, r²SCAN single point with band energies (17 atoms, 81 k-points, bands at 4 k-points): 19 s on 4 vCPUs (AMD EPYC).", "Our DFT code, r²SCAN DFPT Γ-point phonons, permittivity and Born charges with their ground state (17 atoms, 48 k-points, further k-points of its own for the field's response): 38 s on 16 vCPUs (Intel Xeon).", "pydefect, finite-size charge corrections, 7 runs: 2 to 4 s each on 4 vCPUs (AMD EPYC), summing to 17 s.", "Its runs, timed or not, include those on the perfect crystal, and any on an element, but not those behind its hull of competing phases."]}}